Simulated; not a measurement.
{"series": "The ions of IrOₙH2, in the gas", "what_changes": "the number of O ligands, n", "about": "These values are gathered from the members' own records, and the series may have further members that aren't given here. A pair of members is compared in the methods that have both. The methods disagree on it if two put it in opposite orders, each by more than any stated margin, and it's otherwise too close to tell if one is within that margin. Signs are counted likewise. A percentage is null where the mean size is within the margin. Agreement between methods doesn't show that they're right.", "quantities": [{"quantity": "the vertical ionisation energy, in eV", "methods_and_checks": ["Single points in PySCF, in a triple-zeta basis with diffuse functions (quadruple zeta for CCSD(T)), on ωB97X-D3(BJ) structures, with a shared spin–orbit shift and, unless the value is vertical, zero-point energy. A member may never have been made. The check that follows covers only the members that are marked as within it. On 24 measured vertical ionisation energies of transition metals' compounds (d⁰ and d¹⁰ halides and oxides, metallocenes and two carbonyls), ωB97M-V is off by a mean of 0.22 eV (2.3%), which passes the limit of 5% that was set beforehand, as do its trends."], "members": [{"member": "IrH2", "ωB97M-V": 8.82, "PBE0-D3(BJ)": 8.82, "r²SCAN-D4": 8.84, "B2GP-PLYP-D3(BJ)": 8.87, "CCSD(T)": 8.83}, {"member": "Ir(O)H2", "ωB97M-V": 9.8, "PBE0-D3(BJ)": 9.68, "r²SCAN-D4": 9.56, "B2GP-PLYP-D3(BJ)": 9.75, "CCSD(T)": 9.71}, {"member": "IrO2H2", "note": "ωB97M-V is 0.58 eV from CCSD(T) for this value, so the main value is unsure.", "ωB97M-V": 9.79, "PBE0-D3(BJ)": 9.72, "r²SCAN-D4": 9.49, "B2GP-PLYP-D3(BJ)": 8.96, "CCSD(T)": 9.21}], "agreement": {"margin": 0.05, "all methods": {"on_each_member's_sign": {"agree": 3, "disagree": 0}, "on_each_pair's_order": {"agree": 2, "disagree": 0, "too_close_to_tell": 1}}, "PBE0-D3(BJ) against ωB97M-V": {"on_each_member's_sign": {"agree": 3, "disagree": 0}, "on_each_pair's_order": {"agree": 2, "disagree": 0, "too_close_to_tell": 1}, "mean_difference": -0.0633, "mean_absolute_difference_as_percent_of_the_mean_size": 0.7, "mean_absolute_difference_in_changes_between_members_as_percent_of_their_mean_size": 12.2}, "r²SCAN-D4 against ωB97M-V": {"on_each_member's_sign": {"agree": 3, "disagree": 0}, "on_each_pair's_order": {"agree": 2, "disagree": 0, "too_close_to_tell": 1}, "mean_difference": -0.173, "mean_absolute_difference_as_percent_of_the_mean_size": 2.0, "mean_absolute_difference_in_changes_between_members_as_percent_of_their_mean_size": 32.7}, "B2GP-PLYP-D3(BJ) against ωB97M-V": {"on_each_member's_sign": {"agree": 3, "disagree": 0}, "on_each_pair's_order": {"agree": 2, "disagree": 0, "too_close_to_tell": 1}, "mean_difference": -0.277, "mean_absolute_difference_as_percent_of_the_mean_size": 3.3, "mean_absolute_difference_in_changes_between_members_as_percent_of_their_mean_size": 89.8}, "CCSD(T) against ωB97M-V": {"on_each_member's_sign": {"agree": 3, "disagree": 0}, "on_each_pair's_order": {"agree": 2, "disagree": 0, "too_close_to_tell": 1}, "mean_difference": -0.22, "mean_absolute_difference_as_percent_of_the_mean_size": 2.4, "mean_absolute_difference_in_changes_between_members_as_percent_of_their_mean_size": 60.2}}}, {"quantity": "the adiabatic ionisation energy, in eV", "methods_and_checks": ["Single points in PySCF, in a triple-zeta basis with diffuse functions (quadruple zeta for CCSD(T)), on ωB97X-D3(BJ) structures, with a shared spin–orbit shift and, unless the value is vertical, zero-point energy. A member may never have been made. Each ion has the lowest form that any start reached. Other isomers weren't searched for, and may lie lower. The check that follows covers only the members that are marked as within it. On 23 measured adiabatic ionisation energies of transition metals' compounds (small oxides, carbonyls, Cp compounds and three monofluorides), ωB97M-V is off by a mean of 0.22 eV (2.9%), which passes the limit of 5% that was set beforehand, as do its trends."], "members": [{"member": "IrH2", "ωB97M-V": 8.74, "PBE0-D3(BJ)": 8.77, "r²SCAN-D4": 8.8, "B2GP-PLYP-D3(BJ)": 8.8, "CCSD(T)": 8.78}, {"member": "Ir(O)H2", "ωB97M-V": 9.16, "PBE0-D3(BJ)": 9.04, "r²SCAN-D4": 9.02, "B2GP-PLYP-D3(BJ)": 9.17, "CCSD(T)": 9.1}, {"member": "IrO2H2", "note": "ωB97M-V is 0.37 eV from CCSD(T) for this value, so the main value is unsure.", "ωB97M-V": 9.4, "PBE0-D3(BJ)": 9.36, "r²SCAN-D4": 9.24, "B2GP-PLYP-D3(BJ)": 8.83, "CCSD(T)": 9.03}], "agreement": {"margin": 0.05, "all methods": {"on_each_member's_sign": {"agree": 3, "disagree": 0}, "on_each_pair's_order": {"agree": 1, "disagree": 1, "too_close_to_tell": 1}}, "PBE0-D3(BJ) against ωB97M-V": {"on_each_member's_sign": {"agree": 3, "disagree": 0}, "on_each_pair's_order": {"agree": 3, "disagree": 0}, "mean_difference": -0.0433, "mean_absolute_difference_as_percent_of_the_mean_size": 0.7, "mean_absolute_difference_in_changes_between_members_as_percent_of_their_mean_size": 22.7}, "r²SCAN-D4 against ωB97M-V": {"on_each_member's_sign": {"agree": 3, "disagree": 0}, "on_each_pair's_order": {"agree": 3, "disagree": 0}, "mean_difference": -0.08, "mean_absolute_difference_as_percent_of_the_mean_size": 1.3, "mean_absolute_difference_in_changes_between_members_as_percent_of_their_mean_size": 33.3}, "B2GP-PLYP-D3(BJ) against ωB97M-V": {"on_each_member's_sign": {"agree": 3, "disagree": 0}, "on_each_pair's_order": {"agree": 1, "disagree": 1, "too_close_to_tell": 1}, "mean_difference": -0.167, "mean_absolute_difference_as_percent_of_the_mean_size": 2.3, "mean_absolute_difference_in_changes_between_members_as_percent_of_their_mean_size": 95.5}, "CCSD(T) against ωB97M-V": {"on_each_member's_sign": {"agree": 3, "disagree": 0}, "on_each_pair's_order": {"agree": 2, "disagree": 1}, "mean_difference": -0.13, "mean_absolute_difference_as_percent_of_the_mean_size": 1.7, "mean_absolute_difference_in_changes_between_members_as_percent_of_their_mean_size": 62.1}}}, {"quantity": "the adiabatic electron affinity, in eV", "methods_and_checks": ["Single points in PySCF, in a triple-zeta basis with diffuse functions (quadruple zeta for CCSD(T)), on ωB97X-D3(BJ) structures, with a shared spin–orbit shift and, unless the value is vertical, zero-point energy. A member may never have been made. Each ion has the lowest form that any start reached. Other isomers weren't searched for, and may lie lower. The check that follows covers only the members that are marked as within it. On 36 measured adiabatic electron affinities of transition metals' compounds (mostly oxides and carbonyls, with only two halides), ωB97M-V is off by a mean of 0.20 eV (9.8%), which passes the limit of 12% that was set beforehand, as do its trends."], "members": [{"member": "IrH2", "note": "The methods disagree on the spin of IrH2⁻: the triplet is lower in ωB97M-V, by up to 0.03 eV. The relaxed IrH2⁻ is taken as the singlet in every method.", "ωB97M-V": 0.74, "PBE0-D3(BJ)": 0.82, "r²SCAN-D4": 0.91, "B2GP-PLYP-D3(BJ)": 1.02, "CCSD(T)": 1.07}, {"member": "Ir(O)H2", "ωB97M-V": 2.16, "PBE0-D3(BJ)": 2.06, "r²SCAN-D4": 2.04, "B2GP-PLYP-D3(BJ)": 2.18, "CCSD(T)": 2.29}, {"member": "IrO2H2", "note": "The methods disagree on the spin of IrO2H2⁻: the singlet is lower in B2GP-PLYP-D3(BJ), by up to 0.18 eV. The relaxed IrO2H2⁻ is taken as the triplet in every method.", "ωB97M-V": 1.91, "PBE0-D3(BJ)": 1.81, "r²SCAN-D4": 1.71, "B2GP-PLYP-D3(BJ)": 1.55, "CCSD(T)": 1.75}], "agreement": {"margin": 0.05, "all methods": {"on_each_member's_sign": {"agree": 3, "disagree": 0}, "on_each_pair's_order": {"agree": 3, "disagree": 0}}, "PBE0-D3(BJ) against ωB97M-V": {"on_each_member's_sign": {"agree": 3, "disagree": 0}, "on_each_pair's_order": {"agree": 3, "disagree": 0}, "mean_difference": -0.04, "mean_absolute_difference_as_percent_of_the_mean_size": 5.8, "mean_absolute_difference_in_changes_between_members_as_percent_of_their_mean_size": 12.7}, "r²SCAN-D4 against ωB97M-V": {"on_each_member's_sign": {"agree": 3, "disagree": 0}, "on_each_pair's_order": {"agree": 3, "disagree": 0}, "mean_difference": -0.05, "mean_absolute_difference_as_percent_of_the_mean_size": 10.2, "mean_absolute_difference_in_changes_between_members_as_percent_of_their_mean_size": 26.1}, "B2GP-PLYP-D3(BJ) against ωB97M-V": {"on_each_member's_sign": {"agree": 3, "disagree": 0}, "on_each_pair's_order": {"agree": 3, "disagree": 0}, "mean_difference": -0.02, "mean_absolute_difference_as_percent_of_the_mean_size": 13.7, "mean_absolute_difference_in_changes_between_members_as_percent_of_their_mean_size": 45.1}, "CCSD(T) against ωB97M-V": {"on_each_member's_sign": {"agree": 3, "disagree": 0}, "on_each_pair's_order": {"agree": 3, "disagree": 0}, "mean_difference": 0.1, "mean_absolute_difference_as_percent_of_the_mean_size": 12.9, "mean_absolute_difference_in_changes_between_members_as_percent_of_their_mean_size": 34.5}}}, {"quantity": "the peak of the total cross section for ionisation by electrons, in Å²", "methods_and_checks": ["The binary-encounter-Bethe (BEB) model, on PySCF's Hartree–Fock orbitals with its threshold moved to DFT's ionisation energy, or on G₀W₀'s levels from ωB97X-D3(BJ). Both have core potentials beyond Ne. On 1 measured peak cross section of a transition metal's compound, BEB on Hartree–Fock's levels is off by 0.30 Å² (2.0%), but that is too few to judge."], "members": [{"member": "IrH2", "BEB on Hartree–Fock's levels": 7.87, "BEB on G₀W₀'s levels": 8.93}, {"member": "Ir(O)H2", "BEB on Hartree–Fock's levels": 7.36, "BEB on G₀W₀'s levels": 8.6}, {"member": "IrO2H2", "BEB on Hartree–Fock's levels": 7.74, "BEB on G₀W₀'s levels": 9.18}], "agreement": {"BEB on G₀W₀'s levels against BEB on Hartree–Fock's levels": {"on_each_member's_sign": {"agree": 3, "disagree": 0}, "on_each_pair's_order": {"agree": 2, "disagree": 1}, "mean_difference": 1.25, "mean_absolute_difference_as_percent_of_the_mean_size": 16.3, "mean_absolute_difference_in_changes_between_members_as_percent_of_their_mean_size": 74.5}}}, {"quantity": "the mean static electronic polarisability, in Å³", "methods_and_checks": ["ωB97M-V without its VV10 term, in PySCF, with all electrons in x2c-TZVPPall and diffuse functions. The polarisability is the electronic part alone, from the dipole in small static fields. The check that follows covers only the members that are marked as within it. On 16 measured polarisabilities (of hydrides, halides, three metallocenes and OsO4), ωB97M-V is off by a mean of 0.31 Å³ (3.6%), which passes the limit of 6% that was set beforehand, as do its trends."], "members": [{"member": "IrH2", "ωB97M-V": 5.78}, {"member": "Ir(O)H2", "ωB97M-V": 6.41}, {"member": "IrO2H2", "ωB97M-V": 6.7}]}]}